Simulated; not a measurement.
{"title": "W dissolved in Mo₂C", "series": ["Guests in Mo₂C, between the sites", "Guests in Mo₂C, on the Mo site", "W in conducting carbides, between the sites", "W in conducting carbides, on a metal's site"], "method": "Plane-wave PAW DFT in our DFT code, in a neutral periodic cell of the ideal crystal, of fixed size, at 0 K, with no zero-point energy or spin–orbit coupling. The learned potential PET-OMat-S 1.0 proposed starting structures, and gives none of the values. r²SCAN relaxed them with quicker settings: a 2×2×2 k-mesh, a smearing of 0.2 eV, coarser grids, larger cores for a host's late metals, and plane waves that fade out around 390 eV. r²SCAN's energies are single points at those structures, on a 6×6×5 mesh (interpolated from a coarser one) with that cutoff at 450 eV and a search for lower electronic and magnetic states, and are extrapolated from a smearing of 0.1 eV to none. PBEsol, RPBE and optB86b-vdW gave single points on the coarse mesh, with spin only where r²SCAN has moments and with those structures stretched to each one's own lattice, and take r²SCAN's correction for the mesh.", "definitions": "A solution energy is that of putting one guest atom in the crystal, and is positive where that costs energy. The guest comes from body-centred cubic W. A removed host atom goes to a reservoir at either of two limits. Each is where the host meets that pure element (body-centred cubic Mo; diamond) or, if that comes first, where the other element's vacancies cost nothing. Each method has its own limits, which are named as in r²SCAN. These are outer bounds, which ignore antisites, the host's other compounds and any that the guest would form. A relaxation volume is by how much the defect would swell the crystal at a fixed shape (which the bulk modulus also assumes), from the cell's pressure. The strain energy is roughly what that swelling would take off the solution energy, and hasn't been taken off. A route's highest saddle includes the making of any vacancy, and so is its activation energy in equilibrium, along its easiest direction. Routes and sites that aren't listed aren't compared, and may be lower.", "known_errors": "These solution energies haven't been checked against measurements. Interstitials' barriers in compounds haven't been checked against measurements. In compounds, activation energies were on average 51% off the measured ones, and 9 of 10 were too high. That misses our mark for the values. In tests, a final mesh 1.6 times as dense moved 9 solution energies by 0.03 eV on average (0.9% of their size, and 0.06 eV at most). Cells of twice the size moved 15 solution energies by 0.05 eV on average (1.4% of their size, and 0.19 eV at most). VASP in our DFT code's place moved 9 solution energies by 0.01 eV on average (0.3% of their size, and 0.03 eV at most).", "doubts": ["Some of these results are doubtful; see the notes after them."], "host": {"name": "Mo₂C", "structure": "anti-α-PbO₂ type", "space_group": "Pbcn (60)", "r²SCAN lattice constants, Å": [4.725, 6.052, 5.209], "r²SCAN bulk modulus, GPa": 308, "supercell": "144 sites, at least 12.05 Å from their images", "formation energy, eV per atom": {"r²SCAN": -0.17, "PBEsol": -0.2, "RPBE": -0.18, "optB86b-vdW": -0.19}, "r²SCAN mean Bader charges, e": {"Mo": 0.8, "C": -1.61}, "r²SCAN chemical potentials, in eV from the pure elements'": {"Mo-rich": {"Mo": 0.0, "C": -0.51}, "C-rich": {"Mo": -0.25, "C": 0.0}}}, "sites": {"on the Mo site": {"solution energy, eV": {"against pure Mo": {"r²SCAN": 0.14, "PBEsol": 0.11, "RPBE": 0.12, "optB86b-vdW": 0.11}, "Mo-rich": {"r²SCAN": 0.14, "PBEsol": 0.11, "RPBE": 0.12, "optB86b-vdW": 0.11}, "C-rich": {"r²SCAN": -0.11, "PBEsol": -0.19, "RPBE": -0.15, "optB86b-vdW": -0.17}}, "agreement": "r²SCAN, PBEsol, RPBE and optB86b-vdW put its value against pure Mo from 0.11 to 0.14 eV, a spread of 21% of r²SCAN's value.", "in r²SCAN": {"guest's nearest atoms' distances, Å": {"C": [2.09, 2.1, 2.12]}, "guest's Bader charge, e": 0.85, "guest's Bader volume, Å³": 14.7, "guest's moment, μB": 0.0, "relaxation volume, Å³": 0.0, "those distances in the perfect crystal, Å": {"C": [2.1, 2.1, 2.13]}, "guest's distance from the site, Å": 0.01, "largest move of a host atom, Å": 0.02, "strain energy of the fixed cell, eV": 0.0, "atoms around the guest (x y z from it, Å)": "C -1.20 0.00 1.71; C -1.20 1.48 -0.89; C 1.15 -1.55 -0.89; Mo 2.30 1.47 0.82; Mo 2.31 0.00 -1.78; Mo 2.35 -1.54 0.83; Mo -2.37 -1.55 0.82; Mo -2.41 1.48 0.83; Mo -2.40 -0.01 -1.77; Mo -0.01 1.48 2.60; Mo 0.00 1.48 -2.61; Mo -0.04 3.03 0.00; Mo -0.04 -1.55 2.60; Mo -0.05 -3.03 0.00; Mo -0.05 -1.55 -2.61"}}, "added, as an interstitial": {"solution energy, eV": {"r²SCAN": 6.04, "PBEsol": 6.01, "RPBE": 5.93, "optB86b-vdW": 5.81}, "agreement": "r²SCAN, PBEsol, RPBE and optB86b-vdW put it from 5.81 to 6.04 eV, a spread of 4% of r²SCAN's value.", "in r²SCAN": {"form": "The guest is on a site of Mo, 0.03 Å from its centre. Empty or shared site: Mo (4.3 Å from the guest). An atom of Mo (2.8 Å from the guest) lies off the sites, 2.23 Å from an atom of C. An atom of Mo (5.0 Å from the guest) lies off the sites, 2.23 Å from an atom of C.", "guest's nearest atoms' distances, Å": {"C": [2.08, 2.11, 2.11]}, "guest's Bader charge, e": 0.91, "guest's Bader volume, Å³": 14.3, "guest's moment, μB": 0.0, "relaxation volume, Å³": 16.6, "atoms around the guest (x y z from it, Å)": "C 1.21 -0.04 -1.70; C -1.12 1.54 0.89; C 1.05 -1.57 0.95; Mo -1.24 -2.09 1.32; Mo 2.36 1.51 -0.80; Mo -2.33 -1.48 -0.98; Mo 2.40 -1.51 -0.77; Mo -2.37 1.53 -0.84; Mo 2.38 -0.03 1.77; Mo 0.04 1.51 -2.57; Mo -2.44 0.14 1.73; Mo 0.05 3.02 0.01; Mo -0.01 -1.49 -2.62; Mo 0.06 1.55 2.63; Mo 0.27 -3.23 -0.29; Mo 0.30 -1.55 3.04", "strain energy of the fixed cell, eV": 0.15}}}, "compared": {"Mo-rich": {"lowest of these sites": {"r²SCAN": "Mo site", "PBEsol": "Mo site", "RPBE": "Mo site", "optB86b-vdW": "Mo site"}, "each route's highest saddle over the guest on its lowest site, eV": {"as an interstitial": {"r²SCAN": 6.9, "PBEsol": 7.01, "RPBE": 6.78, "optB86b-vdW": 6.75}, "by Mo vacancies": {"r²SCAN": 5.18, "PBEsol": 5.7, "RPBE": 5.08, "optB86b-vdW": 5.43}}, "lowest of these routes": {"r²SCAN": "by Mo vacancies", "PBEsol": "by Mo vacancies", "RPBE": "by Mo vacancies", "optB86b-vdW": "by Mo vacancies"}}, "C-rich": {"lowest of these sites": {"r²SCAN": "Mo site", "PBEsol": "Mo site", "RPBE": "Mo site", "optB86b-vdW": "Mo site"}, "each route's highest saddle over the guest on its lowest site, eV": {"as an interstitial": {"r²SCAN": 7.16, "PBEsol": 7.31, "RPBE": 7.06, "optB86b-vdW": 7.03}, "by Mo vacancies": {"r²SCAN": 4.92, "PBEsol": 5.4, "RPBE": 4.81, "optB86b-vdW": 5.15}}, "lowest of these routes": {"r²SCAN": "by Mo vacancies", "PBEsol": "by Mo vacancies", "RPBE": "by Mo vacancies", "optB86b-vdW": "by Mo vacancies"}}}, "notes_on_the_results": {"doubts": ["The route as an interstitial has doubts, which its own record lists."]}, "run_times": ["r²SCAN relaxation of the perfect supercell, in our DFT code (144 atoms): 133 s on 16 vCPUs (AMD EPYC).", "r²SCAN single points at the full cutoff, on the fine mesh with a search for lower electronic states, and on the coarse mesh, in our DFT code, 9 runs (144 to 145 atoms): 696 to 2,197 s each on 32 vCPUs (AMD EPYC, AMD EPYC 9755, Intel Xeon).", "single points in PBEsol, RPBE, optB86b-vdW, in our DFT code, 3 runs (144 to 145 atoms): 395 to 2,202 s each on 8 vCPUs (AMD EPYC, Intel Xeon).", "relaxations of a reference crystal or molecule in each functional, in our DFT code, 8 runs (1 to 12 atoms): 5 to 66 s each on 8 vCPUs (AMD EPYC, Intel Xeon).", "a search for single sites' forms with the learned potential PET-OMat-S 1.0, which only proposes structures (144 atoms): 67 s on 4 vCPUs (AMD EPYC).", "r²SCAN relaxations of one site, in our DFT code (144 atoms): 390 s on 8 vCPUs (AMD EPYC).", "a search for forms and paths with the learned potential PET-OMat-S 1.0, which only proposes structures, 2 runs (145 atoms): 1,680 to 2,286 s each on 8 vCPUs (AMD EPYC).", "a stretch of the search for the lowest path, which is many r²SCAN relaxations and elastic bands, in our DFT code, 10 runs (145 atoms): 918 to 4,706 s each on 16 vCPUs (AMD EPYC, Intel Xeon).", "single points in HSE06, in our DFT code (145 atoms): 3,408 s on 32 vCPUs (AMD EPYC 9755)."]}